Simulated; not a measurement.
{"formula": "Li4Ho3YS8", "space_group": "R-3m", "property": "band gap", "method": {"name": "HSE06, without phonons or spin–orbit coupling", "program": "our DFT code", "known_error": "In our tests on six semiconductors with 4f electrons in the core, HSE06's gap was narrower than the measured one, mostly an edge of absorption, by 0.35 eV on average and by up to 0.6."}, "notes": ["Whether the gap is direct is left open, since the calculated cell is nearly 4 copies of a smaller one, whose bands it folds together.", "Real 4f levels can lie within the gap, and absorb light below it.", "The remaining notes are on the crystal's structure and ground state.", "Ho is calculated as trivalent, with its 4f electrons held in the core, so their moment and levels are left out. Its PAW file is pslibrary's, regenerated with an added f projector that was set by agreement with VASP."], "structure": {"cell": {"a": 7.779, "c": 18.497}, "sites": [["Li", "3a", 0, 0, 0], ["Li", "9e", 0.5, 0, 0], ["Ho", "9d", 0.5, 0, 0.5], ["Y", "3b", 0, 0, 0.5], ["S", "6c", 0, 0, 0.2494], ["S", "18h", 0.166, 0.834, 0.0837]], "relaxed_in": "r²SCAN", "starting_structure": "a calculated one from the Alexandria database"}, "values": {"band_gap_eV": 2.88, "gap_type": null, "least_direct_gap_eV": null}, "ground_state": {"method": "r²SCAN", "program": "our DFT code", "energy_above_hull_meV_per_atom": 0, "band_gap_eV": 2.36, "magnetic_order_without_4f_moments": "none"}, "run_times": {"this_property": ["Our DFT code, HSE06 single point with band energies (16 atoms, 3×3×3 k-mesh, bands at 3 k-points): 2.5 min on 16 vCPUs (Intel Xeon)."]}}